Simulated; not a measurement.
{"molecule": "TiCl3(NC4H8)", "what": "How trichloro(pyrrolidino)titanium ionises, takes up an electron and breaks into ions, in the gas", "formula": "C4H8Cl3NTi", "ligands": {"NC4H8": "pyrrolidino"}, "about": "Each species is calculated as one molecule in vacuum, in its lowest form found. Molecules are chosen to fill series, and some have never been made.", "series": ["The ions of MCl3(NC4H8), in the gas", "The ions of TiCl3X, in the gas", "Ions by the loss of Cl from MCl3(NC4H8), in the gas", "Ions by the loss of Cl from TiCl3X, in the gas", "Ions by the loss of NC4H8 from MCl3(NC4H8), in the gas", "Ions by the loss of X from TiCl3X, in the gas"], "method": {"program": "PySCF 2.15.1, with density fitting. Our own code converges most of its orbitals, by direct minimisation, moves the atoms, and does some of its sums in a faster order.", "structures": "Relaxed in ωB97X-D3(BJ) and def2-TZVP (def2-SVP on C and H past 12 atoms), with core potentials beyond Kr, and with diffuse s and p functions for an anion. Differences of its forces gave the harmonic vibrations. Hirshfeld's charges and spins rest on spherical, spin-restricted Hartree–Fock atoms in their ground configurations, with fractional fillings.", "search": "A neutral's shapes, conformers and spins were searched with the learned potential OrbMol-v2, and then with DFT. Each ion was relaxed in its likely spins, first in def2-SVP, from the neutral's structure, from forms that the potential proposed and, with up to 8 atoms, from stretched and bent ones. It's the lowest form that any start reached, even if its bonds changed. Other isomers weren't searched for, and may lie lower.", "energies": "Differences of single points on those structures, with all electrons and scalar relativity (X2C), in x2c-TZVPPall with diffuse s, p and d functions (on H, x2c-TZVPall with a diffuse s). Each electronic state is the lowest found in ωB97X-D3(BJ), and the other methods start from it. Open shells are unrestricted, and so is a singlet where that was found to lower it. The main method is ωB97M-V, whose VV10 term is added after convergence, and B2GP-PLYP is a double hybrid. Each species has the spin that is lowest in ωB97M-V, unless all three other functionals put another lower. PBE0, and r²SCAN more so, tend to spread a hole or an extra electron too widely, which makes such ions too stable. An anion counts only if it holds its electron, in ωB97M-V and at its own structure, since the energy of one that doesn't depends on the basis.", "shared_terms": "Every method's value includes the same spin–orbit shift, from two-component X2C with Boettger's screening, in a split-valence basis, with 30% exact and 70% non-collinear Slater exchange, whose spin part is scaled where a transition metal's spin would otherwise change. In tests that scaling itself lowered a state by up to 0.14 eV (2% of an ionisation energy), and which states had it isn't recorded. The shift can also miss much of a degenerate level's lowering, which matters most in small radicals of heavy metals. Adiabatic values and thresholds are for 0 K, with the same unscaled zero-point energies. Vertical ones have none. An affinity is positive where the anion lies below the neutral.", "neutrals_whose_search_was_refined_in_PBE0-D3(BJ)_in_dft": ["TiCl3(NC4H8)", "TiCl3", "NC4H8"]}, "checks_against_measurements": ["On 24 measured vertical ionisation energies of transition metals' compounds (d⁰ and d¹⁰ halides and oxides, metallocenes and two carbonyls), ωB97M-V is off by a mean of 0.22 eV (2.3%), which passes the limit of 5% that was set beforehand, as do its trends. It had no case like this one, so this counts as unchecked.", "On 23 measured adiabatic ionisation energies of transition metals' compounds (small oxides, carbonyls, Cp compounds and three monofluorides), ωB97M-V is off by a mean of 0.22 eV (2.9%), which passes the limit of 5% that was set beforehand, as do its trends. It had no case like this one, so this counts as unchecked.", "On 36 measured adiabatic electron affinities of transition metals' compounds (mostly oxides and carbonyls, with only two halides), ωB97M-V is off by a mean of 0.20 eV (9.8%), which passes the limit of 12% that was set beforehand, as do its trends. It had no case like this one, so this counts as unchecked.", "On 14 measured vertical detachment energies (two thirds of them of metal halides' closed-shell anions), ωB97M-V is off by a mean of 0.13 eV (2.7%), but that is too few to judge. It gave no value for 1 more. Its mean signed error is -2.0%, and its largest is 0.22 eV. Its differences between related molecules are 17% off, and 5 of the 5 that are clearly not zero have the right sign. The other methods' mean errors are PBE0-D3(BJ) 11.1% on 14, r²SCAN-D4 15.0% on 14, B2GP-PLYP-D3(BJ) 5.4% on 14, CCSD(T) 1.2% on 14.", "On 16 measured thresholds of dissociative ionisation (of halomethanes, three hydrides and three carbonyls), ωB97M-V is off by a mean of 0.25 eV (2.1%), which passes the limit of 3% that was set beforehand, as do its trends. It had no case like this one, so this counts as unchecked.", "Vertical affinities and the other thresholds have no check of their own."], "check_of_the_search": "120 of these molecules, of up to 25 atoms, were drawn at random and calculated again from other starts, with twice the search. Of 63 main-group ones, 59 kept their ionisation energies and adiabatic affinity within 0.05 eV (about 0.5% of an ionisation energy), and in 1 a value changed by over 0.2 eV or only one search found the ion. Of 57 with a transition metal, 54 kept their ionisation energies and adiabatic affinity within 0.05 eV (about 0.5% of an ionisation energy), and in none a value changed by over 0.2 eV or only one search found the ion.", "check_in_a_second_code": "Psi4 1.11 repeated ωB97M-V's single points for 56 small molecules drawn at random, from its own first guess and with no search for the electronic state. Of 99 adiabatic ionisation energies and affinities, 88 agree within 0.02 eV (about 0.2% of an ionisation energy, or 1% of an affinity), and 9 differ by over 0.1 eV. In 8 of those Psi4's total energies are the higher, as they would be if it stopped in a higher state. The median difference is 0.3 meV. ", "doubts": ["For 53 smaller compounds of Ti(IV), ωB97M-V's adiabatic affinities were a median 0.24 eV (14%) above CCSD(T)'s, its covalent bond energies 0.31 eV (8%) below, and its thresholds of attachment 0.37 eV (15%) below. The double hybrid's medians were within about 0.1 eV.", "Some of these results are doubtful; see the notes after them."], "ionisation": {"vertical_ionisation_energy": {"eV": {"ωB97M-V": 9.11, "PBE0-D3(BJ)": 8.92, "r²SCAN-D4": 8.77, "B2GP-PLYP-D3(BJ)": 9.17}, "agreement": "They agree on its sign, and span 0.40 eV (4% of ωB97M-V's).", "of_which_eV": {"spin–orbit": 0.0}}, "adiabatic_ionisation_energy": {"eV": {"ωB97M-V": 8.45, "PBE0-D3(BJ)": 8.29, "r²SCAN-D4": 8.2, "B2GP-PLYP-D3(BJ)": 8.51}, "agreement": "They agree on its sign, and span 0.31 eV (4% of ωB97M-V's).", "of_which_eV": {"zero-point": -0.04, "spin–orbit": 0.0}}, "the_ion's_relaxation_from_the_neutral's_structure_in_ωB97M-V_eV": -0.61, "the_orbital_that_is_emptied_in_ωB97M-V": {"percent_on": {"N 2p": 56, "H 1s": 14, "Ti 3d": 12, "Cl 3p": 10, "C 2p": 6}, "rms_radius_Å": 1.8, "without_that_electron_it_is_a": "doublet"}}, "attachment": {"vertical_electron_affinity": {"eV": {"ωB97M-V": 1.68, "PBE0-D3(BJ)": 1.49, "r²SCAN-D4": 1.15, "B2GP-PLYP-D3(BJ)": 1.23}, "agreement": "They agree on its sign, and span 0.53 eV (32% of ωB97M-V's).", "of_which_eV": {"spin–orbit": 0.0}}, "adiabatic_electron_affinity": {"eV": {"ωB97M-V": 2.29, "PBE0-D3(BJ)": 2.05, "r²SCAN-D4": 1.71, "B2GP-PLYP-D3(BJ)": 1.81}, "agreement": "They agree on its sign, and span 0.58 eV (25% of ωB97M-V's).", "of_which_eV": {"zero-point": 0.05, "spin–orbit": 0.0}}, "anion's_vertical_detachment_energy": {"eV": {"ωB97M-V": 2.77, "PBE0-D3(BJ)": 2.5, "r²SCAN-D4": 2.08, "B2GP-PLYP-D3(BJ)": 2.21}, "agreement": "They agree on its sign, and span 0.69 eV (25% of ωB97M-V's).", "of_which_eV": {"spin–orbit": 0.0}}, "the_ion's_relaxation_from_the_neutral's_structure_in_ωB97M-V_eV": -0.56, "the_extra_electron's_orbital_in_the_relaxed_anion_in_ωB97M-V": {"percent_on": {"Ti 3d": 79, "Cl 3p": 12, "beyond the free atoms' filled and partly filled shells": 8}, "rms_radius_Å": 1.3, "without_that_electron_it_is_a": "singlet"}}, "breaking": {"a_threshold_is": "The least energy that an electron has to bring, for two parts at rest in their lowest forms. An ion can appear later than that, since no barrier or rate of breaking is calculated, and attachment happens only at the molecule's resonances, which aren't calculated either. A negative threshold means that the step gives out energy. To break a bond into neutrals or an ion pair, an electron usually has to excite the molecule first, which can take several eV more than the energy given. Only the breaks that are listed were calculated, and another, such as one within a ligand or the loss of H2 or HX, may need less.", "breaks": [{"parts": [{"species": "TiCl2(NC4H8)", "name": "dichloro(pyrrolidino)titanium", "spins": {"TiCl2(NC4H8)": "doublet", "TiCl2(NC4H8)⁺": "singlet", "TiCl2(NC4H8)⁻": "triplet"}, "in_ωB97M-V_eV": {"adiabatic ionisation energy": 7.59, "adiabatic electron affinity": 1.29}}, {"species": "Cl", "name": "chlorine atom", "spins": {"Cl": "doublet", "Cl⁺": "triplet", "Cl⁻": "singlet"}, "in_ωB97M-V_eV": {"adiabatic ionisation energy": 12.99, "adiabatic electron affinity": 3.59}}], "thresholds": [{"bond dissociation energy at 0 K": "TiCl3(NC4H8) → TiCl2(NC4H8) + Cl", "eV": {"ωB97M-V": 3.99, "PBE0-D3(BJ)": 4.12, "r²SCAN-D4": 4.43, "B2GP-PLYP-D3(BJ)": 4.39}, "agreement": "They agree on its sign, and span 0.44 eV (11% of ωB97M-V's).", "of_which_eV": {"zero-point": -0.05, "spin–orbit": -0.04}}, {"dissociative ionisation": "e⁻ + TiCl3(NC4H8) → TiCl2(NC4H8)⁺ + Cl + 2 e⁻", "eV": {"ωB97M-V": 11.57, "PBE0-D3(BJ)": 11.54, "r²SCAN-D4": 11.59, "B2GP-PLYP-D3(BJ)": 11.52}, "agreement": "They agree on its sign, and span 0.07 eV (1% of ωB97M-V's).", "of_which_eV": {"zero-point": -0.04, "spin–orbit": -0.04}, "dissociation_energy_of_TiCl3(NC4H8)⁺_into_these_in_ωB97M-V_eV": 3.12}, {"dissociative ionisation": "e⁻ + TiCl3(NC4H8) → TiCl2(NC4H8) + Cl⁺ + 2 e⁻", "eV": {"ωB97M-V": 16.97, "PBE0-D3(BJ)": 17.09, "r²SCAN-D4": 17.46, "B2GP-PLYP-D3(BJ)": 17.27}, "agreement": "They agree on its sign, and span 0.49 eV (3% of ωB97M-V's).", "of_which_eV": {"zero-point": -0.05, "spin–orbit": -0.01}, "dissociation_energy_of_TiCl3(NC4H8)⁺_into_these_in_ωB97M-V_eV": 8.52}, {"dissociative attachment": "e⁻ + TiCl3(NC4H8) → TiCl2(NC4H8)⁻ + Cl", "eV": {"ωB97M-V": 2.7, "PBE0-D3(BJ)": 2.92, "r²SCAN-D4": 3.37, "B2GP-PLYP-D3(BJ)": 3.29}, "agreement": "They agree on its sign, and span 0.67 eV (25% of ωB97M-V's).", "of_which_eV": {"zero-point": -0.12, "spin–orbit": -0.04}, "dissociation_energy_of_TiCl3(NC4H8)⁻_into_these_in_ωB97M-V_eV": 4.99}, {"dissociative attachment": "e⁻ + TiCl3(NC4H8) → TiCl2(NC4H8) + Cl⁻", "eV": {"ωB97M-V": 0.4, "PBE0-D3(BJ)": 0.6, "r²SCAN-D4": 0.86, "B2GP-PLYP-D3(BJ)": 0.88}, "agreement": "They agree on its sign, and span 0.48 eV (120% of ωB97M-V's).", "of_which_eV": {"zero-point": -0.05, "spin–orbit": 0.0}, "dissociation_energy_of_TiCl3(NC4H8)⁻_into_these_in_ωB97M-V_eV": 2.69}, {"ion pair": "e⁻ + TiCl3(NC4H8) → TiCl2(NC4H8)⁺ + Cl⁻ + e⁻", "eV": {"ωB97M-V": 7.99, "PBE0-D3(BJ)": 8.02, "r²SCAN-D4": 8.02, "B2GP-PLYP-D3(BJ)": 8.01}, "agreement": "They agree on its sign, and span 0.03 eV (0% of ωB97M-V's).", "of_which_eV": {"zero-point": -0.04, "spin–orbit": 0.0}}]}, {"parts": [{"species": "TiCl3", "name": "titanium trichloride", "spins": {"TiCl3": "doublet", "TiCl3⁺": "singlet", "TiCl3⁻": "triplet"}, "in_ωB97M-V_eV": {"adiabatic ionisation energy": 9.18, "adiabatic electron affinity": 2.18}}, {"species": "NC4H8", "name": "the neutral radical of the pyrrolidino ligand", "spins": {"NC4H8": "doublet", "NC4H8⁺": "singlet", "NC4H8⁻": "singlet"}, "in_ωB97M-V_eV": {"adiabatic ionisation energy, to NC4H8⁺ (rearranged)": 5.19, "adiabatic electron affinity": 0.5}, "notes": ["NC4H8⁺ has 1 stretched or broken C–H bond (2.02 Å) and 1 new N–H contact at a bonding distance (1.02 Å).", "In the search's def2-SVP, the lowest form with the neutral's bonds is a singlet 3.5 eV higher, which may not be a minimum."]}], "thresholds": [{"bond dissociation energy at 0 K": "TiCl3(NC4H8) → TiCl3 + NC4H8", "eV": {"ωB97M-V": 2.9, "PBE0-D3(BJ)": 2.99, "r²SCAN-D4": 3.17, "B2GP-PLYP-D3(BJ)": 3.43}, "agreement": "They agree on its sign, and span 0.53 eV (18% of ωB97M-V's).", "of_which_eV": {"zero-point": -0.13, "spin–orbit": 0.0}}, {"dissociative ionisation": "e⁻ + TiCl3(NC4H8) → TiCl3⁺ + NC4H8 + 2 e⁻", "eV": {"ωB97M-V": 12.08, "PBE0-D3(BJ)": 11.96, "r²SCAN-D4": 11.84, "B2GP-PLYP-D3(BJ)": 12.19}, "agreement": "They agree on its sign, and span 0.35 eV (3% of ωB97M-V's).", "of_which_eV": {"zero-point": -0.1, "spin–orbit": 0.0}, "dissociation_energy_of_TiCl3(NC4H8)⁺_into_these_in_ωB97M-V_eV": 3.62}, {"dissociative ionisation": "e⁻ + TiCl3(NC4H8) → TiCl3 + NC4H8⁺ (rearranged) + 2 e⁻", "eV": {"ωB97M-V": 8.09, "PBE0-D3(BJ)": 8.28, "r²SCAN-D4": 8.57, "B2GP-PLYP-D3(BJ)": 8.61}, "agreement": "They agree on its sign, and span 0.52 eV (6% of ωB97M-V's).", "of_which_eV": {"zero-point": -0.02, "spin–orbit": 0.0}, "dissociation_energy_of_TiCl3(NC4H8)⁺_into_these_in_ωB97M-V_eV": -0.36}, {"dissociative attachment": "e⁻ + TiCl3(NC4H8) → TiCl3⁻ + NC4H8", "eV": {"ωB97M-V": 0.72, "PBE0-D3(BJ)": 0.95, "r²SCAN-D4": 1.34, "B2GP-PLYP-D3(BJ)": 1.43}, "agreement": "They agree on its sign, and span 0.71 eV (99% of ωB97M-V's).", "of_which_eV": {"zero-point": -0.15, "spin–orbit": 0.0}, "dissociation_energy_of_TiCl3(NC4H8)⁻_into_these_in_ωB97M-V_eV": 3.01}, {"dissociative attachment": "e⁻ + TiCl3(NC4H8) → TiCl3 + NC4H8⁻", "eV": {"ωB97M-V": 2.4, "PBE0-D3(BJ)": 2.57, "r²SCAN-D4": 2.73, "B2GP-PLYP-D3(BJ)": 2.9}, "agreement": "They agree on its sign, and span 0.50 eV (21% of ωB97M-V's).", "of_which_eV": {"zero-point": -0.2, "spin–orbit": 0.0}, "dissociation_energy_of_TiCl3(NC4H8)⁻_into_these_in_ωB97M-V_eV": 4.69}, {"ion pair": "e⁻ + TiCl3(NC4H8) → TiCl3⁻ + NC4H8⁺ (rearranged) + e⁻", "eV": {"ωB97M-V": 5.91, "PBE0-D3(BJ)": 6.25, "r²SCAN-D4": 6.73, "B2GP-PLYP-D3(BJ)": 6.61}, "agreement": "They agree on its sign, and span 0.82 eV (14% of ωB97M-V's).", "of_which_eV": {"zero-point": -0.04, "spin–orbit": 0.0}}]}], "notes": ["In ωB97M-V the lowest dissociative ionisation here is e⁻ + TiCl3(NC4H8) → TiCl3 + NC4H8⁺ (rearranged) + 2 e⁻, at 8.09 eV. It's the lowest in the other methods too.", "Of the thresholds given, the lowest whose ion keeps its own bonds is e⁻ + TiCl3(NC4H8) → TiCl2(NC4H8)⁺ + Cl + 2 e⁻, at 11.57 eV.", "In ωB97M-V the form found of TiCl3(NC4H8)⁺ lies 0.36 eV above TiCl3 and NC4H8⁺ (rearranged), so it's at best metastable, and a loose complex of those would be lower.", "In ωB97M-V the lowest dissociative attachment here is e⁻ + TiCl3(NC4H8) → TiCl2(NC4H8) + Cl⁻, at 0.40 eV. It's the lowest in the other methods too."]}, "structures": [{"species": "TiCl3(NC4H8)", "spin": "singlet", "in_ωB97X-D3(BJ)": {"parts": [{"part": "Ti", "count": 1, "Hirshfeld_charge_e": 0.43}, {"part": "Cl", "count": 2, "distances_Å": {"Ti–Cl": 2.206}, "Hirshfeld_charge_e": -0.19}, {"part": "Cl", "count": 1, "distances_Å": {"Ti–Cl": 2.188}, "Hirshfeld_charge_e": -0.15}, {"part": "NC4H8", "count": 1, "distances_Å": {"Ti–N": 1.805}, "Hirshfeld_charge_e": 0.08}], "angles_degrees": {"Cl–Ti–Cl": [110, 112, 115], "Cl–Ti–N": [106]}, "zero_point_energy_eV": 3.391, "atoms_Å": "Ti 0.000 0.000 0.000; Cl -1.211 -0.909 -1.605; Cl 2.112 0.078 -0.604; Cl -0.823 1.904 0.694; C -0.628 -2.383 3.355; C -0.266 -3.345 2.220; C 0.561 -2.457 1.289; N -0.089 -1.135 1.400; C -0.921 -1.069 2.619; H -1.482 -2.720 3.960; H 0.234 -2.255 4.030; H -1.175 -3.687 1.701; H 0.291 -4.232 2.556; H 1.609 -2.380 1.627; H 0.569 -2.805 0.244; H -1.983 -1.001 2.333; H -0.672 -0.173 3.206"}}, {"species": "TiCl3(NC4H8)⁺", "spin": "doublet", "⟨S²⟩_in_ωB97M-V": 0.76, "starts_relaxed": {"by the learned potential": 20, "by DFT": 2}, "in_ωB97X-D3(BJ)": {"parts": [{"part": "Ti", "count": 1, "Hirshfeld_charge_e": 0.52, "Hirshfeld_spin": 0.03}, {"part": "Cl", "count": 3, "distances_Å": {"Ti–Cl": 2.129}, "Hirshfeld_charge_e": -0.03, "Hirshfeld_spin": 0.02}, {"part": "NC4H8", "count": 1, "distances_Å": {"Ti–N": 2.025}, "Hirshfeld_charge_e": 0.55, "Hirshfeld_spin": 0.93}], "angles_degrees": {"Cl–Ti–Cl": [114], "Cl–Ti–N": [103, 104, 106]}, "zero_point_energy_eV": 3.347, "atoms_Å": "Ti 0.000 0.000 0.000; Cl -0.960 -0.413 -1.854; Cl 2.062 0.492 -0.195; Cl -1.101 1.310 1.267; C -0.066 -3.498 2.600; C 0.179 -4.141 1.231; C 0.686 -2.962 0.396; N 0.031 -1.789 0.950; C -0.579 -2.104 2.231; H -0.785 -4.049 3.220; H 0.874 -3.411 3.168; H -0.759 -4.528 0.801; H 0.903 -4.966 1.258; H 1.775 -2.793 0.535; H 0.514 -3.015 -0.692; H -1.676 -2.093 2.055; H -0.380 -1.294 2.951"}}, {"species": "TiCl3(NC4H8)⁻", "spin": "doublet", "⟨S²⟩_in_ωB97M-V": 0.75, "starts_relaxed": {"by the learned potential": 20, "by DFT": 3}, "in_ωB97X-D3(BJ)": {"parts": [{"part": "Ti", "count": 1, "Hirshfeld_charge_e": 0.3, "Hirshfeld_spin": 0.91}, {"part": "Cl", "count": 3, "distances_Å": {"Ti–Cl": 2.327}, "Hirshfeld_charge_e": -0.34, "Hirshfeld_spin": 0.02}, {"part": "NC4H8", "count": 1, "distances_Å": {"Ti–N": 1.899}, "Hirshfeld_charge_e": -0.27, "Hirshfeld_spin": 0.01}], "angles_degrees": {"Cl–Ti–Cl": [110, 112, 113], "Cl–Ti–N": [101, 110]}, "zero_point_energy_eV": 3.339, "atoms_Å": "Ti 0.000 0.000 0.000; Cl -1.815 -1.300 -0.658; Cl 1.701 -0.021 -1.577; Cl -0.598 2.188 0.491; C -0.790 -2.303 2.955; C 0.186 -3.181 2.133; C 1.231 -2.179 1.591; N 0.550 -0.897 1.581; C -0.230 -0.870 2.806; H -1.802 -2.355 2.526; H -0.856 -2.614 4.012; H -0.345 -3.655 1.294; H 0.650 -3.981 2.734; H 2.114 -2.144 2.265; H 1.600 -2.437 0.585; H -1.016 -0.100 2.756; H 0.418 -0.619 3.673"}}], "notes_on_the_results": {"doubts": ["ωB97M-V lies 0.34 eV outside the other functionals' range for e⁻ + TiCl3(NC4H8) → TiCl3⁻ + NC4H8⁺ (rearranged) + e⁻, so the main value is unsure. In smaller compounds of transition metals where it did so, CCSD(T) usually lay towards the others."]}, "run_times": ["ωB97X-D3(BJ) relaxations of a neutral species, with its vibrations, and its single points in four functionals and with spin–orbit coupling, and its ions at that structure, its Hartree–Fock orbitals and its dipole in small fields, in PySCF, 2 runs (16 to 17 atoms): 1,473 to 2,469 s each on 8 vCPUs (AMD EPYC).", "search over the ions' shapes, conformers and spins, with the learned potential OrbMol-v2, 4 runs (4 to 17 atoms): 21 to 97 s each on 4 vCPUs (AMD EPYC).", "ωB97X-D3(BJ) relaxations of a cation, with its vibrations, and its single points in four functionals and with spin–orbit coupling, in PySCF, 2 runs (16 to 17 atoms): 1,775 to 2,043 s each on 8 vCPUs (AMD EPYC, Intel Xeon).", "ωB97X-D3(BJ) relaxations of an anion, with its vibrations, and its single points in four functionals and with spin–orbit coupling, in PySCF, 2 runs (16 to 17 atoms): 2,275 to 3,877 s each on 8 vCPUs (AMD EPYC).", "search over shapes, conformers and spins, with the learned potential OrbMol-v2 (16 atoms): 36 s on 4 vCPUs (AMD EPYC).", "ωB97X-D3(BJ) relaxations of a neutral species, with its vibrations, and its single points in four functionals and with spin–orbit coupling, and its ions at that structure, its Hartree–Fock orbitals and its dipole in small fields, in PySCF, 3 runs (1 to 13 atoms): 20 to 705 s each on 4 vCPUs (AMD EPYC).", "ωB97X-D3(BJ) relaxations of a cation, with its vibrations, and its single points in four functionals and with spin–orbit coupling, in PySCF, 3 runs (1 to 13 atoms): 14 to 594 s each on 4 vCPUs (AMD EPYC).", "ωB97X-D3(BJ) relaxations of an anion, with its vibrations, and its single points in four functionals and with spin–orbit coupling, in PySCF, 3 runs (1 to 13 atoms): 13 to 838 s each on 4 vCPUs (AMD EPYC)."]}